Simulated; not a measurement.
{"series": "Responses to fields and strains: AlN with n La on cation sites, in a cell of 48 formula units, as a film at 0% strain", "what_changes": "the number n", "about": "These values are gathered from the members' own records, and the series may have further members that aren't given here. A pair of members is compared in the methods that have both. The methods disagree on it if two put it in opposite orders, each by more than any stated margin, and it's otherwise too close to tell if one is within that margin. Signs are counted likewise. A percentage is null where the mean size is within the margin. Agreement between methods doesn't show that they're right.", "quantities": [{"quantity": "the wurtzite phase's static permittivity along c", "methods_and_checks": ["DFT, for one domain at 0 K, from structures that the learned potential PET-MAD proposed. Each functional has its own relaxations. Against measurements, the static permittivity of stress-free cells in r²SCAN+rVV10 had errors of −35 to +15% (9 values) in AlN and its alloys."], "members": [{"member": "n = 0 (Al48N48)", "r²SCAN+rVV10": 9.15, "r²SCAN": 9.17, "PBEsol": 9.8, "LDA": 9.53}, {"member": "n = 4 (Al44La4N48)", "r²SCAN+rVV10": 11.33, "r²SCAN": 11.35, "PBEsol": 12.11, "LDA": 11.85}, {"member": "n = 8 (Al40La8N48)", "r²SCAN+rVV10": 13.1, "r²SCAN": 13.2, "PBEsol": 14.01, "LDA": 13.69}, {"member": "n = 16 (Al32La16N48)", "r²SCAN+rVV10": 17.79, "r²SCAN": 18.02, "PBEsol": 18.71, "LDA": 18.4}], "agreement": {"margin": 0.05, "all methods": {"on_each_member's_sign": {"agree": 4, "disagree": 0}, "on_each_pair's_order": {"agree": 6, "disagree": 0}}, "r²SCAN against r²SCAN+rVV10": {"on_each_member's_sign": {"agree": 4, "disagree": 0}, "on_each_pair's_order": {"agree": 6, "disagree": 0}, "mean_difference": 0.0925, "mean_absolute_difference_as_percent_of_the_mean_size": 0.7, "mean_absolute_difference_in_changes_between_members_as_percent_of_their_mean_size": 2.6}, "PBEsol against r²SCAN+rVV10": {"on_each_member's_sign": {"agree": 4, "disagree": 0}, "on_each_pair's_order": {"agree": 6, "disagree": 0}, "mean_difference": 0.815, "mean_absolute_difference_as_percent_of_the_mean_size": 6.3, "mean_absolute_difference_in_changes_between_members_as_percent_of_their_mean_size": 3.4}, "LDA against r²SCAN+rVV10": {"on_each_member's_sign": {"agree": 4, "disagree": 0}, "on_each_pair's_order": {"agree": 6, "disagree": 0}, "mean_difference": 0.525, "mean_absolute_difference_as_percent_of_the_mean_size": 4.1, "mean_absolute_difference_in_changes_between_members_as_percent_of_their_mean_size": 2.7}}}, {"quantity": "the wurtzite phase's e33, in C/m²", "methods_and_checks": ["DFT, for one domain at 0 K, from structures that the learned potential PET-MAD proposed. Each functional has its own relaxations. Against measurements, the constants e of stress-free cells in r²SCAN+rVV10 had errors of −13 to +24% (14 values) in AlN and its alloys."], "members": [{"member": "n = 0 (Al48N48)", "r²SCAN+rVV10": 1.51, "r²SCAN": 1.47, "PBEsol": 1.59, "LDA": 1.65}, {"member": "n = 4 (Al44La4N48)", "r²SCAN+rVV10": 1.5, "r²SCAN": 1.45, "PBEsol": 1.61, "LDA": 1.68}, {"member": "n = 8 (Al40La8N48)", "r²SCAN+rVV10": 1.17, "r²SCAN": 1.11, "PBEsol": 1.32, "LDA": 1.38}, {"member": "n = 16 (Al32La16N48)", "r²SCAN+rVV10": 1.15, "r²SCAN": 1.08, "PBEsol": 1.3, "LDA": 1.36}], "agreement": {"margin": 0.015, "all methods": {"on_each_member's_sign": {"agree": 4, "disagree": 0}, "on_each_pair's_order": {"agree": 5, "disagree": 1}}, "r²SCAN against r²SCAN+rVV10": {"on_each_member's_sign": {"agree": 4, "disagree": 0}, "on_each_pair's_order": {"agree": 5, "disagree": 0, "too_close_to_tell": 1}, "mean_difference": -0.055, "mean_absolute_difference_as_percent_of_the_mean_size": 4.1, "mean_absolute_difference_in_changes_between_members_as_percent_of_their_mean_size": 7.1}, "PBEsol against r²SCAN+rVV10": {"on_each_member's_sign": {"agree": 4, "disagree": 0}, "on_each_pair's_order": {"agree": 5, "disagree": 0, "too_close_to_tell": 1}, "mean_difference": 0.123, "mean_absolute_difference_as_percent_of_the_mean_size": 9.2, "mean_absolute_difference_in_changes_between_members_as_percent_of_their_mean_size": 17.7}, "LDA against r²SCAN+rVV10": {"on_each_member's_sign": {"agree": 4, "disagree": 0}, "on_each_pair's_order": {"agree": 5, "disagree": 0, "too_close_to_tell": 1}, "mean_difference": 0.185, "mean_absolute_difference_as_percent_of_the_mean_size": 13.9, "mean_absolute_difference_in_changes_between_members_as_percent_of_their_mean_size": 17.0}}}, {"quantity": "the wurtzite phase's d33 with its plane clamped, in pm/V", "methods_and_checks": ["DFT, for one domain at 0 K, from structures that the learned potential PET-MAD proposed. Each functional has its own relaxations. Against measurements, the constants d of stress-free cells in r²SCAN+rVV10 had errors of −22 to +28% (9 values) in AlN and its alloys."], "members": [{"member": "n = 0 (Al48N48)", "r²SCAN+rVV10": 3.93, "r²SCAN": 3.82, "PBEsol": 4.48, "LDA": 4.44}, {"member": "n = 4 (Al44La4N48)", "r²SCAN+rVV10": 4.46, "r²SCAN": 4.32, "PBEsol": 5.19, "LDA": 5.15}, {"member": "n = 8 (Al40La8N48)", "r²SCAN+rVV10": 3.78, "r²SCAN": 3.62, "PBEsol": 4.65, "LDA": 4.61}, {"member": "n = 16 (Al32La16N48)", "r²SCAN+rVV10": 4.81, "r²SCAN": 4.61, "PBEsol": 5.76, "LDA": 5.74}], "agreement": {"margin": 0.05, "all methods": {"on_each_member's_sign": {"agree": 4, "disagree": 0}, "on_each_pair's_order": {"agree": 5, "disagree": 1}}, "r²SCAN against r²SCAN+rVV10": {"on_each_member's_sign": {"agree": 4, "disagree": 0}, "on_each_pair's_order": {"agree": 6, "disagree": 0}, "mean_difference": -0.152, "mean_absolute_difference_as_percent_of_the_mean_size": 3.6, "mean_absolute_difference_in_changes_between_members_as_percent_of_their_mean_size": 8.0}, "PBEsol against r²SCAN+rVV10": {"on_each_member's_sign": {"agree": 4, "disagree": 0}, "on_each_pair's_order": {"agree": 5, "disagree": 1}, "mean_difference": 0.775, "mean_absolute_difference_as_percent_of_the_mean_size": 18.3, "mean_absolute_difference_in_changes_between_members_as_percent_of_their_mean_size": 37.0}, "LDA against r²SCAN+rVV10": {"on_each_member's_sign": {"agree": 4, "disagree": 0}, "on_each_pair's_order": {"agree": 5, "disagree": 1}, "mean_difference": 0.74, "mean_absolute_difference_as_percent_of_the_mean_size": 17.4, "mean_absolute_difference_in_changes_between_members_as_percent_of_their_mean_size": 38.7}}}, {"quantity": "the wurtzite phase's thickness coupling kt², in %", "methods_and_checks": ["DFT, for one domain at 0 K, from structures that the learned potential PET-MAD proposed. Each functional has its own relaxations. Against measurements, the coupling of stress-free cells in r²SCAN+rVV10 had errors of −4 to +94% (7 values) in AlN and its alloys."], "members": [{"member": "n = 0 (Al48N48)", "r²SCAN+rVV10": 6.8, "r²SCAN": 6.5, "PBEsol": 7.6, "LDA": 8.0}, {"member": "n = 4 (Al44La4N48)", "r²SCAN+rVV10": 6.3, "r²SCAN": 5.9, "PBEsol": 7.2, "LDA": 7.6}, {"member": "n = 8 (Al40La8N48)", "r²SCAN+rVV10": 3.7, "r²SCAN": 3.3, "PBEsol": 4.7, "LDA": 5.0}, {"member": "n = 16 (Al32La16N48)", "r²SCAN+rVV10": 3.4, "r²SCAN": 3.0, "PBEsol": 4.3, "LDA": 4.6}], "agreement": {"margin": 0.15, "all methods": {"on_each_member's_sign": {"agree": 4, "disagree": 0}, "on_each_pair's_order": {"agree": 6, "disagree": 0}}, "r²SCAN against r²SCAN+rVV10": {"on_each_member's_sign": {"agree": 4, "disagree": 0}, "on_each_pair's_order": {"agree": 6, "disagree": 0}, "mean_difference": -0.375, "mean_absolute_difference_as_percent_of_the_mean_size": 7.4, "mean_absolute_difference_in_changes_between_members_as_percent_of_their_mean_size": 2.3}, "PBEsol against r²SCAN+rVV10": {"on_each_member's_sign": {"agree": 4, "disagree": 0}, "on_each_pair's_order": {"agree": 6, "disagree": 0}, "mean_difference": 0.9, "mean_absolute_difference_as_percent_of_the_mean_size": 17.8, "mean_absolute_difference_in_changes_between_members_as_percent_of_their_mean_size": 4.7}, "LDA against r²SCAN+rVV10": {"on_each_member's_sign": {"agree": 4, "disagree": 0}, "on_each_pair's_order": {"agree": 6, "disagree": 0}, "mean_difference": 1.25, "mean_absolute_difference_as_percent_of_the_mean_size": 24.8, "mean_absolute_difference_in_changes_between_members_as_percent_of_their_mean_size": 3.1}}}, {"quantity": "the wurtzite phase's C33, in GPa", "methods_and_checks": ["DFT, for one domain at 0 K, from structures that the learned potential PET-MAD proposed. Each functional has its own relaxations. Against measurements, the stiffness of stress-free cells in r²SCAN+rVV10 had errors of −16 to +14% (19 values) in AlN and its alloys."], "members": [{"member": "n = 0 (Al48N48)", "r²SCAN+rVV10": 384.0, "r²SCAN": 384.0, "PBEsol": 354.0, "LDA": 371.0}, {"member": "n = 4 (Al44La4N48)", "r²SCAN+rVV10": 337.0, "r²SCAN": 336.0, "PBEsol": 310.0, "LDA": 325.0}, {"member": "n = 8 (Al40La8N48)", "r²SCAN+rVV10": 310.0, "r²SCAN": 307.0, "PBEsol": 284.0, "LDA": 299.0}, {"member": "n = 16 (Al32La16N48)", "r²SCAN+rVV10": 239.0, "r²SCAN": 234.0, "PBEsol": 225.0, "LDA": 238.0}], "agreement": {"margin": 1.5, "all methods": {"on_each_member's_sign": {"agree": 4, "disagree": 0}, "on_each_pair's_order": {"agree": 6, "disagree": 0}}, "r²SCAN against r²SCAN+rVV10": {"on_each_member's_sign": {"agree": 4, "disagree": 0}, "on_each_pair's_order": {"agree": 6, "disagree": 0}, "mean_difference": -2.25, "mean_absolute_difference_as_percent_of_the_mean_size": 0.7, "mean_absolute_difference_in_changes_between_members_as_percent_of_their_mean_size": 3.7}, "PBEsol against r²SCAN+rVV10": {"on_each_member's_sign": {"agree": 4, "disagree": 0}, "on_each_pair's_order": {"agree": 6, "disagree": 0}, "mean_difference": -24.2, "mean_absolute_difference_as_percent_of_the_mean_size": 7.6, "mean_absolute_difference_in_changes_between_members_as_percent_of_their_mean_size": 10.6}, "LDA against r²SCAN+rVV10": {"on_each_member's_sign": {"agree": 4, "disagree": 0}, "on_each_pair's_order": {"agree": 6, "disagree": 0}, "mean_difference": -9.25, "mean_absolute_difference_as_percent_of_the_mean_size": 2.9, "mean_absolute_difference_in_changes_between_members_as_percent_of_their_mean_size": 8.0}}}]}